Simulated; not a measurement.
{"material": "amorphous Dy₀.₉Al₀.₁O₁.₅ on GaN", "family": "amorphous insulators on GaN and silicon carbide", "design": {"channel": "GaN", "host": "Dy", "guest": "Al", "share": 0.1, "nitrogen": 0}, "what": "one periodic stack of amorphous Dy₀.₉Al₀.₁O₁.₅ and GaN(0001), with two interfaces", "formula": "Al4Dy38Ga120H18N120O72", "method": "Quenched from the melt with the learned potential PET-MAD, and partly relaxed in r²SCAN (our DFT code) with the channel's inner planes held. The barriers use this stack's line-up, HSE06 edges for the channel, and dielectric-dependent PBE0 edges for the vibrating glass. The channel is two mirrored halves, whose backs are capped with hydrogen and face each other across a gap.", "check_against_measurements": {"summary": "Barriers for holes were compared with 18 photoemission values from three groups, mostly of simple oxides on GaN. A change of insulator within one group's values was 0.63 eV off, against 1.03 eV for predicting no change, but among the metal oxides alone it was hardly better than predicting no change. Barriers for electrons failed the same check (1.6 eV off, no better than no change), and oxynitrides, the interface's own dipole and the other properties are unchecked.", "properties": {"barrier for holes": {"bar": "missed, with an error in a change of 0.63 eV, where 0.5 was allowed and predicting no change gives 1.03", "least_change_taken_as_resolved": "0.65 eV"}}, "failed": {"barrier for electrons": "an error in a change of 1.63 eV, against a bar of 0.50 and 1.60 for predicting no change"}}, "known_limit": "Against 12 measured cases on GaN and SiC, ten of this method's conduction edges were within about 0.8 eV, as often high as low. MgO's was about 3 eV too low, and that of an oxide of Al and Ti 1.5 eV too high. So a change in the barrier for electrons between insulators was no better than predicting none. Where our DFT code holds a lanthanide's 4f shell in the core, it uses pslibrary's PAW files with an added f projector. That projector was set by agreement with VASP, so a repeat in VASP isn't wholly independent.", "caveats": ["The learned potential treated Dy as Y. DFT has Dy with its 4f shell in the core, so the edges leave out any 4f levels.", "By our own rule, a cell is partly crystallised if its cations' strongest Bragg peak is over half a perfect crystal's. Glassy ones have 0.15 to 0.4 of it, and some lie between.", "The hybrid's gaps of these glasses can miss those of real films by about 2 eV either way. Silica's is 9.9 eV against a measured 8.9 (Afanas'ev and Stesmans, 2000), and MgO's barriers on GaN are 2.3 eV for holes and 0.1 for electrons, against a measured 1.2 and 2.8 (Supardan and colleagues, 2019)."], "quench_ps": 13.8, "partly_crystallised": false, "strongest_bragg_peak_of_the_cations": 0.298, "barriers_ev": {"electrons": 1.341, "holes": 1.099}, "r2scan_gap_at_one_k_point_ev": 2.402, "largest_force_left_ev_angstrom": 0.132, "structure_from_learned_potential": {"lattice_angstrom": [[9.567, 5.524, 0.0], [-9.567, 5.524, 0.0], [0.0, 0.0, 45.846]], "sites_fractional": [["Ga", 0.0028, 0.4964, 0.6125], ["Ga", 0.1746, 0.834, 0.6122], ["Ga", 0.995, 0.0032, 0.6111], ["Ga", 0.1715, 0.3314, 0.6104], ["Ga", 0.3322, 0.6615, 0.614], ["Ga", 0.3271, 0.1581, 0.6093], ["Ga", 0.5038, 0.4999, 0.61], ["Ga", 0.6624, 0.8237, 0.6137], ["Ga", 0.5116, 0.9911, 0.6118], ["Ga", 0.6484, 0.3165, 0.6129], ["Ga", 0.8403, 0.6633, 0.6126], ["Ga", 0.8365, 0.1726, 0.6143], ["N", 0.1661, 0.6638, 0.5986], ["N", 0.3424, 0.9965, 0.598], ["N", 0.163, 0.1621, 0.5962], ["N", 0.3361, 0.5005, 0.5975], ["N", 0.4984, 0.8215, 0.5977], ["N", 0.494, 0.3277, 0.5968], ["N", 0.6746, 0.6661, 0.5979], ["N", 0.8245, 0.9986, 0.599], ["N", 0.6692, 0.164, 0.5981], ["N", 0.8279, 0.4879, 0.6001], ["N", 0.0054, 0.8359, 0.5992], ["N", 0.0032, 0.3317, 0.5982], ["Ga", 0.167, 0.6663, 0.5558], ["Ga", 0.3348, 0.9991, 0.5553], ["Ga", 0.1659, 0.1661, 0.5544], ["Ga", 0.3337, 0.5009, 0.5553], ["Ga", 0.4997, 0.8313, 0.5555], ["Ga", 0.4998, 0.3328, 0.5547], ["Ga", 0.6683, 0.6676, 0.5555], ["Ga", 0.8312, 0.9999, 0.5561], ["Ga", 0.6674, 0.1665, 0.5556], ["Ga", 0.8323, 0.4979, 0.5563], ["Ga", 0.0009, 0.8339, 0.5559], ["Ga", 0.9998, 0.3327, 0.5555], ["N", 0.0, 0.5, 0.5414], ["N", 0.1667, 0.8333, 0.5414], ["N", 0.0, 0.0, 0.5414], ["N", 0.1667, 0.3333, 0.5414], ["N", 0.3333, 0.6667, 0.5414], ["N", 0.3333, 0.1667, 0.5414], ["N", 0.5, 0.5, 0.5414], ["N", 0.6667, 0.8333, 0.5414], ["N", 0.5, 0.0, 0.5414], ["N", 0.6667, 0.3333, 0.5414], ["N", 0.8333, 0.6667, 0.5414], ["N", 0.8333, 0.1667, 0.5414], ["Ga", 0.0, 0.5, 0.4987], ["Ga", 0.1667, 0.8333, 0.4987], ["Ga", 0.0, 0.0, 0.4987], ["Ga", 0.1667, 0.3333, 0.4987], ["Ga", 0.3333, 0.6667, 0.4987], ["Ga", 0.3333, 0.1667, 0.4987], ["Ga", 0.5, 0.5, 0.4987], ["Ga", 0.6667, 0.8333, 0.4987], ["Ga", 0.5, 0.0, 0.4987], ["Ga", 0.6667, 0.3333, 0.4987], ["Ga", 0.8333, 0.6667, 0.4987], ["Ga", 0.8333, 0.1667, 0.4987], ["N", 0.1667, 0.6667, 0.4847], ["N", 0.3333, 1.0, 0.4847], ["N", 0.1667, 0.1667, 0.4847], ["N", 0.3333, 0.5, 0.4847], ["N", 0.5, 0.8333, 0.4847], ["N", 0.5, 0.3333, 0.4847], ["N", 0.6667, 0.6667, 0.4847], ["N", 0.8333, 1.0, 0.4847], ["N", 0.6667, 0.1667, 0.4847], ["N", 0.8333, 0.5, 0.4847], ["N", 0.0, 0.8333, 0.4847], ["N", 1.0, 0.3333, 0.4847], ["Ga", 0.1667, 0.6667, 0.442], ["Ga", 0.3333, 1.0, 0.442], ["Ga", 0.1667, 0.1667, 0.442], ["Ga", 0.3333, 0.5, 0.442], ["Ga", 0.5, 0.8333, 0.442], ["Ga", 0.5, 0.3333, 0.442], ["Ga", 0.6667, 0.6667, 0.442], ["Ga", 0.8333, 1.0, 0.442], ["Ga", 0.6667, 0.1667, 0.442], ["Ga", 0.8333, 0.5, 0.442], ["Ga", 0.0, 0.8333, 0.442], ["Ga", 1.0, 0.3333, 0.442], ["N", 0.0, 0.5, 0.4281], ["N", 0.1667, 0.8333, 0.4281], ["N", 0.0, 0.0, 0.4281], ["N", 0.1667, 0.3333, 0.4281], ["N", 0.3333, 0.6667, 0.4281], ["N", 0.3333, 0.1667, 0.4281], ["N", 0.5, 0.5, 0.4281], ["N", 0.6667, 0.8333, 0.4281], ["N", 0.5, 0.0, 0.4281], ["N", 0.6667, 0.3333, 0.4281], ["N", 0.8333, 0.6667, 0.4281], ["N", 0.8333, 0.1667, 0.4281], ["Ga", 0.0, 0.5, 0.3854], ["Ga", 0.1667, 0.8333, 0.3854], ["Ga", 0.0, 0.0, 0.3854], ["Ga", 0.1667, 0.3333, 0.3854], ["Ga", 0.3333, 0.6667, 0.3854], ["Ga", 0.3333, 0.1667, 0.3854], ["Ga", 0.5, 0.5, 0.3854], ["Ga", 0.6667, 0.8333, 0.3854], ["Ga", 0.5, 0.0, 0.3854], ["Ga", 0.6667, 0.3333, 0.3854], ["Ga", 0.8333, 0.6667, 0.3854], ["Ga", 0.8333, 0.1667, 0.3854], ["N", 0.1667, 0.6667, 0.3714], ["N", 0.3333, 1.0, 0.3714], ["N", 0.1667, 0.1667, 0.3714], ["N", 0.3333, 0.5, 0.3714], ["N", 0.5, 0.8333, 0.3714], ["N", 0.5, 0.3333, 0.3714], ["N", 0.6667, 0.6667, 0.3714], ["N", 0.8333, 1.0, 0.3714], ["N", 0.6667, 0.1667, 0.3714], ["N", 0.8333, 0.5, 0.3714], ["N", 0.0, 0.8333, 0.3714], ["N", 1.0, 0.3333, 0.3714], ["H", 0.3333, 1.0, 0.3492], ["H", 0.1667, 0.1667, 0.3492], ["H", 0.3333, 0.5, 0.3492], ["H", 0.5, 0.8333, 0.3492], ["H", 0.6667, 0.6667, 0.3492], ["H", 0.6667, 0.1667, 0.3492], ["H", 0.8333, 0.5, 0.3492], ["H", 0.0, 0.8333, 0.3492], ["H", 1.0, 0.3333, 0.3492], ["Ga", 0.9976, 0.502, 0.9979], ["Ga", 0.1615, 0.831, 0.0015], ["Ga", 0.9965, 0.0067, 0.9996], ["Ga", 0.1722, 0.3393, 0.0015], ["Ga", 0.3294, 0.6671, 0.001], ["Ga", 0.3326, 0.1687, 0.9977], ["Ga", 0.5018, 0.5036, 0.0015], ["Ga", 0.6652, 0.8369, 0.9997], ["Ga", 0.4979, 0.0017, 0.0083], ["Ga", 0.6655, 0.3377, 0.9987], ["Ga", 0.8311, 0.6713, 0.9981], ["Ga", 0.8341, 0.169, 0.9986], ["N", 0.1631, 0.6657, 0.0146], ["N", 0.3301, 0.0015, 0.0142], ["N", 0.1688, 0.1695, 0.0138], ["N", 0.3357, 0.5052, 0.0155], ["N", 0.4967, 0.8338, 0.0146], ["N", 0.4976, 0.3328, 0.0134], ["N", 0.6674, 0.6719, 0.0143], ["N", 0.8299, 0.0027, 0.0143], ["N", 0.6666, 0.1702, 0.0134], ["N", 0.8318, 0.5033, 0.013], ["N", 0.9967, 0.8376, 0.0134], ["N", 0.0005, 0.3365, 0.013], ["Ga", 0.1657, 0.6657, 0.0567], ["Ga", 0.3309, 0.0005, 0.0575], ["Ga", 0.1671, 0.1668, 0.0563], ["Ga", 0.3337, 0.5004, 0.0573], ["Ga", 0.4999, 0.8313, 0.0576], ["Ga", 0.4995, 0.3328, 0.0562], ["Ga", 0.6676, 0.6675, 0.0565], ["Ga", 0.8332, 0.0004, 0.0565], ["Ga", 0.6694, 0.1696, 0.0571], ["Ga", 0.8338, 0.5012, 0.0558], ["Ga", 0.9983, 0.8336, 0.0562], ["Ga", 0.0003, 0.3343, 0.056], ["N", 0.0, 0.5, 0.0706], ["N", 0.1667, 0.8333, 0.0706], ["N", 0.0, 0.0, 0.0706], ["N", 0.1667, 0.3333, 0.0706], ["N", 0.3333, 0.6667, 0.0706], ["N", 0.3333, 0.1667, 0.0706], ["N", 0.5, 0.5, 0.0706], ["N", 0.6667, 0.8333, 0.0706], ["N", 0.5, 0.0, 0.0706], ["N", 0.6667, 0.3333, 0.0706], ["N", 0.8333, 0.6667, 0.0706], ["N", 0.8333, 0.1667, 0.0706], ["Ga", 0.0, 0.5, 0.1133], ["Ga", 0.1667, 0.8333, 0.1133], ["Ga", 0.0, 0.0, 0.1133], ["Ga", 0.1667, 0.3333, 0.1133], ["Ga", 0.3333, 0.6667, 0.1133], ["Ga", 0.3333, 0.1667, 0.1133], ["Ga", 0.5, 0.5, 0.1133], ["Ga", 0.6667, 0.8333, 0.1133], ["Ga", 0.5, 0.0, 0.1133], ["Ga", 0.6667, 0.3333, 0.1133], ["Ga", 0.8333, 0.6667, 0.1133], ["Ga", 0.8333, 0.1667, 0.1133], ["N", 0.1667, 0.6667, 0.1273], ["N", 0.3333, 1.0, 0.1273], ["N", 0.1667, 0.1667, 0.1273], ["N", 0.3333, 0.5, 0.1273], ["N", 0.5, 0.8333, 0.1273], ["N", 0.5, 0.3333, 0.1273], ["N", 0.6667, 0.6667, 0.1273], ["N", 0.8333, 1.0, 0.1273], ["N", 0.6667, 0.1667, 0.1273], ["N", 0.8333, 0.5, 0.1273], ["N", 0.0, 0.8333, 0.1273], ["N", 1.0, 0.3333, 0.1273], ["Ga", 0.1667, 0.6667, 0.17], ["Ga", 0.3333, 1.0, 0.17], ["Ga", 0.1667, 0.1667, 0.17], ["Ga", 0.3333, 0.5, 0.17], ["Ga", 0.5, 0.8333, 0.17], ["Ga", 0.5, 0.3333, 0.17], ["Ga", 0.6667, 0.6667, 0.17], ["Ga", 0.8333, 1.0, 0.17], ["Ga", 0.6667, 0.1667, 0.17], ["Ga", 0.8333, 0.5, 0.17], ["Ga", 0.0, 0.8333, 0.17], ["Ga", 1.0, 0.3333, 0.17], ["N", 0.0, 0.5, 0.1839], ["N", 0.1667, 0.8333, 0.1839], ["N", 0.0, 0.0, 0.1839], ["N", 0.1667, 0.3333, 0.1839], ["N", 0.3333, 0.6667, 0.1839], ["N", 0.3333, 0.1667, 0.1839], ["N", 0.5, 0.5, 0.1839], ["N", 0.6667, 0.8333, 0.1839], ["N", 0.5, 0.0, 0.1839], ["N", 0.6667, 0.3333, 0.1839], ["N", 0.8333, 0.6667, 0.1839], ["N", 0.8333, 0.1667, 0.1839], ["Ga", 0.0, 0.5, 0.2266], ["Ga", 0.1667, 0.8333, 0.2266], ["Ga", 0.0, 0.0, 0.2266], ["Ga", 0.1667, 0.3333, 0.2266], ["Ga", 0.3333, 0.6667, 0.2266], ["Ga", 0.3333, 0.1667, 0.2266], ["Ga", 0.5, 0.5, 0.2266], ["Ga", 0.6667, 0.8333, 0.2266], ["Ga", 0.5, 0.0, 0.2266], ["Ga", 0.6667, 0.3333, 0.2266], ["Ga", 0.8333, 0.6667, 0.2266], ["Ga", 0.8333, 0.1667, 0.2266], ["N", 0.1667, 0.6667, 0.2406], ["N", 0.3333, 1.0, 0.2406], ["N", 0.1667, 0.1667, 0.2406], ["N", 0.3333, 0.5, 0.2406], ["N", 0.5, 0.8333, 0.2406], ["N", 0.5, 0.3333, 0.2406], ["N", 0.6667, 0.6667, 0.2406], ["N", 0.8333, 1.0, 0.2406], ["N", 0.6667, 0.1667, 0.2406], ["N", 0.8333, 0.5, 0.2406], ["N", 0.0, 0.8333, 0.2406], ["N", 1.0, 0.3333, 0.2406], ["H", 0.3333, 1.0, 0.2628], ["H", 0.1667, 0.1667, 0.2628], ["H", 0.3333, 0.5, 0.2628], ["H", 0.5, 0.8333, 0.2628], ["H", 0.6667, 0.6667, 0.2628], ["H", 0.6667, 0.1667, 0.2628], ["H", 0.8333, 0.5, 0.2628], ["H", 0.0, 0.8333, 0.2628], ["H", 1.0, 0.3333, 0.2628], ["O", 0.2535, 0.3501, 0.7092], ["O", 0.208, 0.3659, 0.9614], ["Dy", 0.9078, 0.5729, 0.8033], ["O", 0.9854, 0.8779, 0.8671], ["O", 0.1107, 0.126, 0.9023], ["Dy", 0.9869, 0.9358, 0.8048], ["O", 0.8371, 0.1727, 0.959], ["Dy", 0.5247, 0.9299, 0.753], ["O", 0.7454, 0.59, 0.8302], ["O", 0.1369, 0.1288, 0.8298], ["O", 0.354, 0.7532, 0.7956], ["O", 0.645, 0.9138, 0.7157], ["O", 0.5129, 0.6562, 0.8381], ["O", 0.9683, 0.014, 0.6506], ["Dy", 0.791, 0.0015, 0.6765], ["O", 0.9959, 0.519, 0.9579], ["O", 0.6503, 0.7986, 0.6547], ["O", 0.5119, 0.5779, 0.7104], ["O", 0.1388, 0.332, 0.7625], ["O", 0.2667, 0.625, 0.7186], ["Dy", 0.5585, 0.2547, 0.7838], ["O", 0.5617, 0.9374, 0.8355], ["Dy", 0.1721, 0.6818, 0.9328], ["O", 0.307, 0.965, 0.8434], ["O", 0.997, 0.5932, 0.9001], ["Dy", 0.7948, 0.884, 0.7445], ["Dy", 0.6485, 0.6872, 0.9316], ["O", 0.9517, 0.1465, 0.7128], ["Dy", 0.3025, 0.5248, 0.8718], ["Dy", 0.2539, 0.8809, 0.8001], ["O", 0.7138, 0.3361, 0.8951], ["Dy", 0.2735, 0.3153, 0.7992], ["O", 0.4216, 0.5776, 0.9122], ["O", 0.4327, 0.2201, 0.8808], ["O", 0.0136, 0.4899, 0.6537], ["Dy", 0.042, 0.8962, 0.6741], ["O", 0.8528, 0.2071, 0.6558], ["Dy", 0.1548, 0.6638, 0.6815], ["O", 0.8148, 0.9215, 0.8317], ["O", 0.1008, 0.7, 0.7658], ["O", 0.4974, 0.5196, 0.9619], ["Dy", 0.6116, 0.3949, 0.8569], ["Dy", 0.2173, 0.0718, 0.8678], ["O", 0.32, 0.659, 0.6542], ["O", 0.2059, 0.891, 0.9017], ["Dy", 0.0352, 0.2325, 0.9338], ["Dy", 0.0612, 0.332, 0.6835], ["O", 0.9136, 0.2261, 0.839], ["Dy", 0.1376, 0.9812, 0.9367], ["Al", 0.3943, 0.451, 0.736], ["O", 0.9405, 0.4126, 0.7136], ["O", 0.8129, 0.6728, 0.9578], ["Dy", 0.7465, 0.0485, 0.8086], ["Dy", 0.5104, 0.2126, 0.926], ["Dy", 0.9173, 0.3702, 0.881], ["Dy", 0.105, 0.7452, 0.8647], ["O", 0.0052, 0.0391, 0.9602], ["Dy", 0.2138, 0.5696, 0.7652], ["Dy", 0.6913, 0.6392, 0.6787], ["Dy", 0.6966, 0.0108, 0.9281], ["Dy", 0.8782, 0.5924, 0.7369], ["Dy", 0.9328, 0.0626, 0.8695], ["O", 0.1439, 0.0001, 0.7695], ["Dy", 0.3608, 0.3242, 0.6719], ["O", 0.4832, 0.3768, 0.8134], ["O", 0.4083, 0.5403, 0.7695], ["Dy", 0.8183, 0.5113, 0.9309], ["O", 0.8501, 0.84, 0.701], ["O", 0.1943, 0.3322, 0.65], ["O", 0.6006, 0.2695, 0.6531], ["O", 0.6247, 0.2325, 0.8305], ["O", 0.0484, 0.7812, 0.8194], ["O", 0.7404, 0.8734, 0.8986], ["Al", 0.0293, 0.3886, 0.8221], ["O", 0.3871, 0.9052, 0.7093], ["O", 0.8658, 0.1658, 0.8998], ["O", 0.3012, 0.1341, 0.6488], ["O", 0.6621, 0.3389, 0.9587], ["O", 0.9889, 0.4243, 0.7873], ["O", 0.6344, 0.8419, 0.7783], ["O", 0.8695, 0.6623, 0.6524], ["O", 0.2099, 0.0513, 0.7045], ["O", 0.7451, 0.4413, 0.7707], ["O", 0.3024, 0.7109, 0.8585], ["O", 0.3209, 0.6529, 0.9606], ["Dy", 0.4644, 0.742, 0.6902], ["O", 0.6923, 0.5737, 0.896], ["Dy", 0.5119, 0.061, 0.8636], ["Dy", 0.6042, 0.6243, 0.7962], ["O", 0.2036, 0.432, 0.8268], ["O", 0.5399, 0.9741, 0.6515], ["O", 0.5208, 0.4972, 0.6495], ["O", 0.9923, 0.5083, 0.8417], ["O", 0.7289, 0.4925, 0.7035], ["Dy", 0.8019, 0.3958, 0.6737], ["Al", 0.3501, 0.5187, 0.9471], ["Al", 0.435, 0.7616, 0.8304], ["O", 0.3332, 0.1428, 0.9575], ["O", 0.6471, 0.8466, 0.9603], ["O", 0.6925, 0.1355, 0.7688], ["O", 0.5298, 0.0384, 0.912], ["O", 0.1227, 0.4239, 0.9009], ["O", 0.0488, 0.7467, 0.7076], ["Dy", 0.1435, 0.1587, 0.7379], ["O", 0.8249, 0.7302, 0.7704], ["Dy", 0.4114, 0.0395, 0.6708], ["O", 0.158, 0.8249, 0.9618], ["Dy", 0.215, 0.9041, 0.7355], ["Dy", 0.753, 0.742, 0.8633], ["Dy", 0.9101, 0.2608, 0.7514], ["O", 0.3807, 0.2969, 0.7536], ["O", 0.9177, 0.0633, 0.7735], ["O", 0.2015, 0.8484, 0.6532], ["O", 0.4048, 0.0253, 0.7685]]}, "structure_after_r2scan": {"lattice_angstrom": [[9.567, 5.524, 0.0], [-9.567, 5.524, 0.0], [0.0, 0.0, 45.846]], "sites_fractional": [["Ga", 0.0009, 0.495, 0.6135], ["Ga", 0.1746, 0.8357, 0.6112], ["Ga", 0.9994, 0.0036, 0.6104], ["Ga", 0.1709, 0.3319, 0.6119], ["Ga", 0.3334, 0.6607, 0.6133], ["Ga", 0.3267, 0.1587, 0.6088], ["Ga", 0.5083, 0.5059, 0.6108], ["Ga", 0.6712, 0.8302, 0.6132], ["Ga", 0.5083, 0.9912, 0.6117], ["Ga", 0.6466, 0.3164, 0.6129], ["Ga", 0.8433, 0.6687, 0.6123], ["Ga", 0.8368, 0.1688, 0.6131], ["N", 0.1659, 0.6631, 0.5991], ["N", 0.3427, 0.9981, 0.5973], ["N", 0.1649, 0.1661, 0.5961], ["N", 0.3374, 0.4997, 0.5979], ["N", 0.5014, 0.8234, 0.598], ["N", 0.4941, 0.3313, 0.5974], ["N", 0.6766, 0.6689, 0.5977], ["N", 0.83, 0.0002, 0.5979], ["N", 0.6681, 0.1636, 0.5982], ["N", 0.8274, 0.489, 0.6008], ["N", 0.0082, 0.8377, 0.5977], ["N", 0.0041, 0.333, 0.5985], ["Ga", 0.1667, 0.6659, 0.5559], ["Ga", 0.3349, 0.9994, 0.555], ["Ga", 0.166, 0.1671, 0.5545], ["Ga", 0.3338, 0.5002, 0.5556], ["Ga", 0.5002, 0.8316, 0.5557], ["Ga", 0.4997, 0.3336, 0.555], ["Ga", 0.6683, 0.6678, 0.5554], ["Ga", 0.8321, 0.0001, 0.5556], ["Ga", 0.6671, 0.1663, 0.5557], ["Ga", 0.8323, 0.498, 0.5566], ["Ga", 0.0012, 0.8342, 0.5553], ["Ga", 0.0005, 0.3331, 0.5558], ["N", 0.0, 0.5, 0.5414], ["N", 0.1667, 0.8333, 0.5414], ["N", 0.0, 0.0, 0.5414], ["N", 0.1667, 0.3333, 0.5414], ["N", 0.3333, 0.6667, 0.5414], ["N", 0.3333, 0.1667, 0.5414], ["N", 0.5, 0.5, 0.5414], ["N", 0.6667, 0.8333, 0.5414], ["N", 0.5, 0.0, 0.5414], ["N", 0.6667, 0.3333, 0.5414], ["N", 0.8333, 0.6667, 0.5414], ["N", 0.8333, 0.1667, 0.5414], ["Ga", 0.0, 0.5, 0.4987], ["Ga", 0.1667, 0.8333, 0.4987], ["Ga", 0.0, 0.0, 0.4987], ["Ga", 0.1667, 0.3333, 0.4987], ["Ga", 0.3333, 0.6667, 0.4987], ["Ga", 0.3333, 0.1667, 0.4987], ["Ga", 0.5, 0.5, 0.4987], ["Ga", 0.6667, 0.8333, 0.4987], ["Ga", 0.5, 0.0, 0.4987], ["Ga", 0.6667, 0.3333, 0.4987], ["Ga", 0.8333, 0.6667, 0.4987], ["Ga", 0.8333, 0.1667, 0.4987], ["N", 0.1667, 0.6667, 0.4847], ["N", 0.3333, 1.0, 0.4847], ["N", 0.1667, 0.1667, 0.4847], ["N", 0.3333, 0.5, 0.4847], ["N", 0.5, 0.8333, 0.4847], ["N", 0.5, 0.3333, 0.4847], ["N", 0.6667, 0.6667, 0.4847], ["N", 0.8333, 1.0, 0.4847], ["N", 0.6667, 0.1667, 0.4847], ["N", 0.8333, 0.5, 0.4847], ["N", 0.0, 0.8333, 0.4847], ["N", 1.0, 0.3333, 0.4847], ["Ga", 0.1667, 0.6667, 0.442], ["Ga", 0.3333, 1.0, 0.442], ["Ga", 0.1667, 0.1667, 0.442], ["Ga", 0.3333, 0.5, 0.442], ["Ga", 0.5, 0.8333, 0.442], ["Ga", 0.5, 0.3333, 0.442], ["Ga", 0.6667, 0.6667, 0.442], ["Ga", 0.8333, 1.0, 0.442], ["Ga", 0.6667, 0.1667, 0.442], ["Ga", 0.8333, 0.5, 0.442], ["Ga", 0.0, 0.8333, 0.442], ["Ga", 1.0, 0.3333, 0.442], ["N", 0.0, 0.5, 0.4281], ["N", 0.1667, 0.8333, 0.4281], ["N", 0.0, 0.0, 0.4281], ["N", 0.1667, 0.3333, 0.4281], ["N", 0.3333, 0.6667, 0.4281], ["N", 0.3333, 0.1667, 0.4281], ["N", 0.5, 0.5, 0.4281], ["N", 0.6667, 0.8333, 0.4281], ["N", 0.5, 0.0, 0.4281], ["N", 0.6667, 0.3333, 0.4281], ["N", 0.8333, 0.6667, 0.4281], ["N", 0.8333, 0.1667, 0.4281], ["Ga", 0.0, 0.5, 0.3854], ["Ga", 0.1667, 0.8333, 0.3854], ["Ga", 0.0, 0.0, 0.3854], ["Ga", 0.1667, 0.3333, 0.3854], ["Ga", 0.3333, 0.6667, 0.3854], ["Ga", 0.3333, 0.1667, 0.3854], ["Ga", 0.5, 0.5, 0.3854], ["Ga", 0.6667, 0.8333, 0.3854], ["Ga", 0.5, 0.0, 0.3854], ["Ga", 0.6667, 0.3333, 0.3854], ["Ga", 0.8333, 0.6667, 0.3854], ["Ga", 0.8333, 0.1667, 0.3854], ["N", 0.1667, 0.6667, 0.3714], ["N", 0.3333, 1.0, 0.3714], ["N", 0.1667, 0.1667, 0.3714], ["N", 0.3333, 0.5, 0.3714], ["N", 0.5, 0.8333, 0.3714], ["N", 0.5, 0.3333, 0.3714], ["N", 0.6667, 0.6667, 0.3714], ["N", 0.8333, 1.0, 0.3714], ["N", 0.6667, 0.1667, 0.3714], ["N", 0.8333, 0.5, 0.3714], ["N", 0.0, 0.8333, 0.3714], ["N", 1.0, 0.3333, 0.3714], ["H", 0.3333, 1.0, 0.3492], ["H", 0.1667, 0.1667, 0.3492], ["H", 0.3333, 0.5, 0.3492], ["H", 0.5, 0.8333, 0.3492], ["H", 0.6667, 0.6667, 0.3492], ["H", 0.6667, 0.1667, 0.3492], ["H", 0.8333, 0.5, 0.3492], ["H", 0.0, 0.8333, 0.3492], ["H", 1.0, 0.3333, 0.3492], ["Ga", 0.9975, 0.5028, 0.9974], ["Ga", 0.1619, 0.8309, 0.0012], ["Ga", 0.9959, 0.0062, 0.9996], ["Ga", 0.1703, 0.3383, 0.0011], ["Ga", 0.3285, 0.667, 0.0007], ["Ga", 0.3318, 0.1682, 0.9977], ["Ga", 0.5005, 0.5031, 0.0017], ["Ga", 0.6648, 0.8369, 0.9996], ["Ga", 0.4978, 0.0015, 0.0079], ["Ga", 0.6649, 0.3373, 0.9984], ["Ga", 0.8306, 0.6709, 0.9977], ["Ga", 0.8334, 0.1682, 0.9982], ["N", 0.1628, 0.6657, 0.0145], ["N", 0.3301, 0.0015, 0.0142], ["N", 0.1684, 0.1697, 0.0138], ["N", 0.334, 0.5045, 0.0154], ["N", 0.4959, 0.8333, 0.0146], ["N", 0.4972, 0.3326, 0.0134], ["N", 0.6671, 0.6715, 0.0142], ["N", 0.8296, 0.0026, 0.0143], ["N", 0.6666, 0.1702, 0.0133], ["N", 0.8314, 0.5033, 0.0128], ["N", 0.9966, 0.8371, 0.0132], ["N", 0.9995, 0.3364, 0.0128], ["Ga", 0.1655, 0.6656, 0.0566], ["Ga", 0.3309, 0.0005, 0.0573], ["Ga", 0.1671, 0.167, 0.0562], ["Ga", 0.3333, 0.5003, 0.0571], ["Ga", 0.4996, 0.8312, 0.0574], ["Ga", 0.4994, 0.3327, 0.056], ["Ga", 0.6677, 0.6675, 0.0563], ["Ga", 0.8332, 0.0005, 0.0563], ["Ga", 0.6694, 0.1696, 0.0568], ["Ga", 0.8337, 0.5013, 0.0555], ["Ga", 0.9982, 0.8334, 0.0559], ["Ga", 0.0001, 0.3344, 0.0557], ["N", 0.0, 0.5, 0.0706], ["N", 0.1667, 0.8333, 0.0706], ["N", 0.0, 0.0, 0.0706], ["N", 0.1667, 0.3333, 0.0706], ["N", 0.3333, 0.6667, 0.0706], ["N", 0.3333, 0.1667, 0.0706], ["N", 0.5, 0.5, 0.0706], ["N", 0.6667, 0.8333, 0.0706], ["N", 0.5, 0.0, 0.0706], ["N", 0.6667, 0.3333, 0.0706], ["N", 0.8333, 0.6667, 0.0706], ["N", 0.8333, 0.1667, 0.0706], ["Ga", 0.0, 0.5, 0.1133], ["Ga", 0.1667, 0.8333, 0.1133], ["Ga", 0.0, 0.0, 0.1133], ["Ga", 0.1667, 0.3333, 0.1133], ["Ga", 0.3333, 0.6667, 0.1133], ["Ga", 0.3333, 0.1667, 0.1133], ["Ga", 0.5, 0.5, 0.1133], ["Ga", 0.6667, 0.8333, 0.1133], ["Ga", 0.5, 0.0, 0.1133], ["Ga", 0.6667, 0.3333, 0.1133], ["Ga", 0.8333, 0.6667, 0.1133], ["Ga", 0.8333, 0.1667, 0.1133], ["N", 0.1667, 0.6667, 0.1273], ["N", 0.3333, 1.0, 0.1273], ["N", 0.1667, 0.1667, 0.1273], ["N", 0.3333, 0.5, 0.1273], ["N", 0.5, 0.8333, 0.1273], ["N", 0.5, 0.3333, 0.1273], ["N", 0.6667, 0.6667, 0.1273], ["N", 0.8333, 1.0, 0.1273], ["N", 0.6667, 0.1667, 0.1273], ["N", 0.8333, 0.5, 0.1273], ["N", 0.0, 0.8333, 0.1273], ["N", 1.0, 0.3333, 0.1273], ["Ga", 0.1667, 0.6667, 0.17], ["Ga", 0.3333, 1.0, 0.17], ["Ga", 0.1667, 0.1667, 0.17], ["Ga", 0.3333, 0.5, 0.17], ["Ga", 0.5, 0.8333, 0.17], ["Ga", 0.5, 0.3333, 0.17], ["Ga", 0.6667, 0.6667, 0.17], ["Ga", 0.8333, 1.0, 0.17], ["Ga", 0.6667, 0.1667, 0.17], ["Ga", 0.8333, 0.5, 0.17], ["Ga", 0.0, 0.8333, 0.17], ["Ga", 1.0, 0.3333, 0.17], ["N", 0.0, 0.5, 0.1839], ["N", 0.1667, 0.8333, 0.1839], ["N", 0.0, 0.0, 0.1839], ["N", 0.1667, 0.3333, 0.1839], ["N", 0.3333, 0.6667, 0.1839], ["N", 0.3333, 0.1667, 0.1839], ["N", 0.5, 0.5, 0.1839], ["N", 0.6667, 0.8333, 0.1839], ["N", 0.5, 0.0, 0.1839], ["N", 0.6667, 0.3333, 0.1839], ["N", 0.8333, 0.6667, 0.1839], ["N", 0.8333, 0.1667, 0.1839], ["Ga", 0.0, 0.5, 0.2266], ["Ga", 0.1667, 0.8333, 0.2266], ["Ga", 0.0, 0.0, 0.2266], ["Ga", 0.1667, 0.3333, 0.2266], ["Ga", 0.3333, 0.6667, 0.2266], ["Ga", 0.3333, 0.1667, 0.2266], ["Ga", 0.5, 0.5, 0.2266], ["Ga", 0.6667, 0.8333, 0.2266], ["Ga", 0.5, 0.0, 0.2266], ["Ga", 0.6667, 0.3333, 0.2266], ["Ga", 0.8333, 0.6667, 0.2266], ["Ga", 0.8333, 0.1667, 0.2266], ["N", 0.1667, 0.6667, 0.2406], ["N", 0.3333, 1.0, 0.2406], ["N", 0.1667, 0.1667, 0.2406], ["N", 0.3333, 0.5, 0.2406], ["N", 0.5, 0.8333, 0.2406], ["N", 0.5, 0.3333, 0.2406], ["N", 0.6667, 0.6667, 0.2406], ["N", 0.8333, 1.0, 0.2406], ["N", 0.6667, 0.1667, 0.2406], ["N", 0.8333, 0.5, 0.2406], ["N", 0.0, 0.8333, 0.2406], ["N", 1.0, 0.3333, 0.2406], ["H", 0.3333, 1.0, 0.2628], ["H", 0.1667, 0.1667, 0.2628], ["H", 0.3333, 0.5, 0.2628], ["H", 0.5, 0.8333, 0.2628], ["H", 0.6667, 0.6667, 0.2628], ["H", 0.6667, 0.1667, 0.2628], ["H", 0.8333, 0.5, 0.2628], ["H", 0.0, 0.8333, 0.2628], ["H", 1.0, 0.3333, 0.2628], ["O", 0.3003, 0.3759, 0.7103], ["O", 0.1999, 0.3624, 0.961], ["Dy", 0.8933, 0.5785, 0.8015], ["O", 0.9785, 0.8691, 0.8679], ["O", 0.1031, 0.1179, 0.9021], ["Dy", 0.9736, 0.9266, 0.8029], ["O", 0.8334, 0.1686, 0.9585], ["Dy", 0.5315, 0.9358, 0.7502], ["O", 0.7364, 0.5806, 0.8321], ["O", 0.1244, 0.1216, 0.8314], ["O", 0.3245, 0.7277, 0.8002], ["O", 0.6651, 0.9397, 0.7142], ["O", 0.4958, 0.6445, 0.8406], ["O", 0.9851, 0.0177, 0.6495], ["Dy", 0.8358, 0.0215, 0.6797], ["O", 0.9953, 0.5218, 0.9576], ["O", 0.6767, 0.8231, 0.654], ["O", 0.5702, 0.617, 0.7209], ["O", 0.1351, 0.3011, 0.7649], ["O", 0.1588, 0.5484, 0.7196], ["Dy", 0.5612, 0.2533, 0.7826], ["O", 0.5442, 0.9235, 0.8365], ["Dy", 0.1706, 0.6832, 0.9316], ["O", 0.2999, 0.9529, 0.8441], ["O", 0.9912, 0.5815, 0.8993], ["Dy", 0.7574, 0.8272, 0.7447], ["Dy", 0.6426, 0.6819, 0.9319], ["O", 0.0042, 0.1599, 0.7118], ["Dy", 0.2927, 0.5092, 0.8724], ["Dy", 0.2509, 0.8764, 0.8003], ["O", 0.7063, 0.3285, 0.8951], ["Dy", 0.2632, 0.3037, 0.8021], ["O", 0.4123, 0.5676, 0.9124], ["O", 0.4226, 0.2105, 0.8812], ["O", 0.0068, 0.4858, 0.6551], ["Dy", 0.0452, 0.8935, 0.6743], ["O", 0.8422, 0.1907, 0.6535], ["Dy", 0.1625, 0.6708, 0.6787], ["O", 0.8037, 0.9104, 0.8321], ["O", 0.0943, 0.6886, 0.7662], ["O", 0.4911, 0.5162, 0.9623], ["Dy", 0.6033, 0.3865, 0.8572], ["Dy", 0.2069, 0.0575, 0.8682], ["O", 0.3255, 0.6534, 0.6539], ["O", 0.1939, 0.8788, 0.9017], ["Dy", 0.0283, 0.2253, 0.9328], ["Dy", 0.0973, 0.3634, 0.6907], ["O", 0.9002, 0.2148, 0.8369], ["Dy", 0.1343, 0.9782, 0.9369], ["Al", 0.4331, 0.4635, 0.7384], ["O", 0.8879, 0.3317, 0.7131], ["O", 0.8107, 0.6708, 0.9575], ["Dy", 0.7252, 0.0278, 0.8087], ["Dy", 0.5057, 0.2093, 0.9259], ["Dy", 0.9079, 0.3621, 0.8793], ["Dy", 0.0959, 0.7335, 0.8639], ["O", 0.0022, 0.0359, 0.9603], ["Dy", 0.2046, 0.5477, 0.7688], ["Dy", 0.7115, 0.6386, 0.6814], ["Dy", 0.6912, 0.0057, 0.9276], ["Dy", 0.9119, 0.5272, 0.7338], ["Dy", 0.9296, 0.0596, 0.8679], ["O", 0.1432, 0.9942, 0.7688], ["Dy", 0.3697, 0.33, 0.6695], ["O", 0.4779, 0.3733, 0.8147], ["O", 0.3985, 0.5258, 0.7713], ["Dy", 0.8146, 0.5068, 0.9305], ["O", 0.8605, 0.847, 0.7019], ["O", 0.1978, 0.339, 0.6516], ["O", 0.5848, 0.2611, 0.6528], ["O", 0.6146, 0.2241, 0.8309], ["O", 0.0444, 0.781, 0.819], ["O", 0.7339, 0.8666, 0.8993], ["Al", 0.0102, 0.3781, 0.8198], ["O", 0.3683, 0.8661, 0.7072], ["O", 0.8563, 0.1575, 0.8985], ["O", 0.2948, 0.133, 0.6481], ["O", 0.6591, 0.3355, 0.9586], ["O", 0.9787, 0.4073, 0.7831], ["O", 0.6048, 0.8271, 0.7778], ["O", 0.884, 0.6938, 0.6511], ["O", 0.2312, 0.0421, 0.7042], ["O", 0.7446, 0.4396, 0.7681], ["O", 0.2871, 0.6947, 0.8624], ["O", 0.3164, 0.6506, 0.9604], ["Dy", 0.5013, 0.7947, 0.6804], ["O", 0.6879, 0.5673, 0.8974], ["Dy", 0.5056, 0.0566, 0.8642], ["Dy", 0.5891, 0.6142, 0.8006], ["O", 0.1877, 0.4261, 0.8247], ["O", 0.5163, 0.962, 0.6517], ["O", 0.5328, 0.5151, 0.651], ["O", 0.9738, 0.4975, 0.8389], ["O", 0.7567, 0.4879, 0.7004], ["Dy", 0.7921, 0.3501, 0.6729], ["Al", 0.3439, 0.5147, 0.9474], ["Al", 0.4154, 0.7481, 0.8335], ["O", 0.3293, 0.1393, 0.9576], ["O", 0.6447, 0.8448, 0.9605], ["O", 0.6879, 0.1318, 0.7696], ["O", 0.5222, 0.0334, 0.9126], ["O", 0.1095, 0.4063, 0.8993], ["O", 0.0416, 0.7305, 0.7067], ["Dy", 0.1838, 0.1646, 0.737], ["O", 0.8099, 0.726, 0.7794], ["Dy", 0.3979, 0.0419, 0.6723], ["O", 0.1603, 0.8251, 0.9616], ["Dy", 0.2014, 0.8772, 0.7363], ["Dy", 0.7526, 0.7372, 0.8648], ["Dy", 0.9094, 0.2165, 0.7521], ["O", 0.4111, 0.3017, 0.7534], ["O", 0.8829, 0.0238, 0.7722], ["O", 0.2057, 0.8542, 0.6519], ["O", 0.3988, 0.0129, 0.7666]]}, "definitions": "The barrier for holes is the channel's valence edge less the insulator's, and that for electrons is the insulator's conduction edge less the channel's. By our own rule, the glass's valence edge passes over one filled level for every 20 anions, which in oxides usually puts it 0.2 to 0.7 eV under the highest, and with nitrogen can put it further. Its conduction edge passes over up to as many empty levels that are spread over fewer than ten atoms.", "run_times": ["r²SCAN and HSE06 on the channel's crystal in our DFT code (4 atoms): 11 s on 16 vCPUs (Intel Xeon).", "melt, quench and vibrations of the glass with PET-MAD, 6 runs (100 atoms): 1,409 to 1,731 s each on 4 vCPUs (AMD EPYC).", "r²SCAN relaxation of the glass in our DFT code, 6 runs (100 atoms): 188 to 590 s each on 16 vCPUs (Intel Xeon).", "levels of the glass in our DFT code, once with HSE06 and twice with dielectric-dependent PBE0, 6 runs (100 atoms): 332 to 655 s each on 16 vCPUs (Intel Xeon).", "melt and quench of the insulator on the channel with PET-MAD, 10 runs (282 atoms): 509 to 1,681 s each on 16 vCPUs (AMD EPYC, Intel Xeon).", "r²SCAN relaxation of the stack in our DFT code, 10 runs (372 atoms): 455 to 1,634 s each on 16 vCPUs (Intel Xeon)."]}